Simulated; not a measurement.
{"formula": "Ti4NSe5", "space_group": "C2/m", "property": "relaxed structure and formation energy", "method": {"name": "r²SCAN", "program": "dft", "known_error": "On compounds other than oxides and halides in our tests, it missed measured formation enthalpies by 0.06 eV per atom and volumes by 1.6% on average. Its competing phases and elements may have used any of our builds. Put on one zero, their energies agreed within 0.13 meV per atom in nine of ten, but about one magnetic run in fifty ended in another state."}, "notes": ["A learned potential took the relaxation's first steps, and DFT finished it. No distortion of lower symmetry was looked for, except any that an order of spins or orbitals brings, so the crystal may be unstable against one.", "The hull is built from a list of measured and predicted phases of these elements, in the same method. Most of those were relaxed by a learned potential and then loosely by DFT, which in a few left the potential's cell as it was.", "In our tests the cohesive energies of 22 transition metals missed by 0.4 eV per atom on average, and a compound carries its elements' errors in proportion.", "The states at the Fermi level are averaged over about 0.1 eV.", "A label such as Ti1 counts that element's sites, in the structure's order.", "The formation energy is relative to ω-Ti (lower in r²SCAN than its usual form), N₂ molecules and trigonal Se.", "Our list of phases has no other structure of this formula, so none was compared."], "structure": {"cell": {"a": 15.707, "b": 3.39, "c": 7.048, "beta": 102.41}, "sites": [["Ti", "4i", 0.1341, 0, 0.0666], ["Ti", "4i", 0.4991, 0, 0.2124], ["N", "2a", 0, 0, 0], ["Se", "2c", 0, 0, 0.5], ["Se", "4i", 0.3335, 0, 0.1724], ["Se", "4i", 0.3385, 0, 0.6677]], "relaxed_in": "r²SCAN", "before_relaxation": {"source": "a calculated one from the Alexandria database", "space_group": "C2/m", "cell": {"a": 15.63, "b": 3.374, "c": 7.091, "beta": 102.24}, "sites": [["Ti", "4i", 0.1357, 0, 0.0661], ["Ti", "4i", 0.4985, 0, 0.2097], ["N", "2a", 0, 0, 0], ["Se", "2c", 0, 0, 0.5], ["Se", "4i", 0.331, 0, 0.1759], ["Se", "4i", 0.338, 0, 0.6656]]}}, "values": {"formation_energy_eV_per_atom": -1.345, "energy_above_hull_meV_per_atom": 118, "cohesive_energy_eV_per_atom": 4.96, "band_gap_eV": 0.0, "states_at_fermi_level_per_eV_per_atom": 0.48, "unenhanced_sommerfeld_coefficient_mJ_per_K2_per_mol_of_atoms": 1.13, "density_g_per_cm3": 5.44, "volume_Å3_per_atom": 18.33, "magnetic_order": "none", "dimensions_of_bonding": 3, "is_polar": false, "nearest_neighbours_Å": {"Ti–N": 2.06, "Ti–Se": 2.49}, "neighbours": {"Ti1": "1 N at 2.06 Å, 5 Se (2 at 2.49, 2 at 2.52 and 1 at 3.06 Å) and 4 Ti at 3.06 Å [TiNSe₅ octahedron, uneven bonds, angles 79 to 101°]", "Ti2": "2 N at 2.26 Å (97° apart), 4 Se (1 at 2.51, 1 at 2.56 and 2 at 2.64 Å) and 5 Ti (1 at 3.00 and 4 at 3.06 Å) [TiN₂Se₄ octahedron, angles 80 to 97°]", "N": "6 Ti (2 at 2.06 and 4 at 2.26 Å)", "Se1": "4 Ti at 2.64 Å", "Se2": "4 Ti (2 at 2.52, 1 at 2.56 and 1 at 3.06 Å)", "Se3": "3 Ti (2 at 2.49 and 1 at 2.51 Å)"}, "lowest_mixture_of_other_formulas": [{"formula": "Ti5Se8", "space_group": "C2/m", "share_of_atoms": 0.569, "formation_energy_eV_per_atom": -1.353, "structure_is_by_analogy": true}, {"formula": "Ti13Se24", "space_group": "P-1", "share_of_atoms": 0.231, "formation_energy_eV_per_atom": -1.317, "structure_is_by_analogy": true}, {"formula": "TiN", "space_group": "Fm-3m", "share_of_atoms": 0.2, "formation_energy_eV_per_atom": -1.943, "structure_is_from": "the Materials Project"}], "energy_above_that_mixture_meV_per_atom": 118}, "notes_on_the_results": {"notes": ["Through its 1 N and 5 Se, Ti1 shares edges with 8 Ti, and corners with 2 Ti (Ti–N/Se–Ti 172 to 180°). Through its 2 N and 4 Se, Ti2 shares edges with 8 Ti, and corners with 5 Ti (Ti–N/Se–Ti 172 to 180°).", "The strongest bonds, judged by their lengths, form a three-dimensional network, which would be layers without the Ti–Se bonds of 3.06 Å or more.", "No lower state came from starting with parallel or opposed spins. The relaxation ended with a net 0.15 μB in its cell of 10 atoms, which counts as only a trace, so the final run had no spin."]}, "run_times": {"relaxation_and_ground_state": ["The learned potential PET-MAD, first guess at the structure, which DFT may not use (10 atoms): 10 s on 4 vCPUs (Intel Xeon).", "r²SCAN single point, 2 runs (10 atoms): 25 s (192 k-points, light settings) and 30 s (60 k-points, spin-polarised) on 4 vCPUs (Intel Xeon).", "r²SCAN single point, 9 runs: from 7 s (10 atoms, 192 k-points, spin-polarised, light settings) to 15 s (20 atoms, 96 k-points, spin-polarised, light settings) on 16 vCPUs (AMD EPYC), summing to 92 s.", "r²SCAN relaxation, 2 runs (10 atoms, 240 k-points, spin-polarised, 6 steps): 27 to 29 s each on 16 vCPUs (AMD EPYC).", "r²SCAN single point with band energies (10 atoms, 288 k-points, bands at 341 k-points): 16 s on 16 vCPUs (AMD EPYC).", "Together these used 48 vCPU-minutes."]}}